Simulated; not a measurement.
{"formula": "Ba2RuO2Se2", "space_group": "C2/m", "property": "Mössbauer parameters", "of": {"nucleus": "99Ru"}, "method": {"name": "r²SCAN", "program": "dft", "known_error": "In our tests its isomer shifts missed 11 measured ones by 0.06 mm/s on average, of a range of 1.9."}, "notes": ["The parameters are for atoms at rest. Velocities are for the γ ray of 89.4 keV. The coupling is eQVzz, for the excited level's tabulated quadrupole moment Q of +231 mb (Stone, IAEA, INDC(NDS)-0833, 2021).", "The hyperfine field rests on the calculated magnetic order, leaves out its orbital and dipolar parts, which can be as large, and isn't given as a value. In our tests on two oxides, with parallel spins, it was 0.9 and 2.9 times the measured one.", "The isomer shift is against Ru metal, from the density at the nucleus by a straight line that is fitted to the measured shifts of 11 sites. Four of those are complex ions, which we calculated in salts of our own choice. We haven't compared this nucleus's calculated couplings with measured ones.", "The gradients are those of the magnetic state, whose order, uneven filling of the orbitals or slight distortion can give a site a gradient or an asymmetry that the structure's symmetry forbids.", "The gradient at Ru depends on how its open d shell is filled, which spin–orbit coupling, left out here, can change. In our tests on four salts of Fe with nearly degenerate d orbitals, the splittings were mostly 1.6 to 3 times too large.", "The remaining notes are on the crystal's structure and ground state.", "r²SCAN can choose the wrong magnetic order, or give one to a crystal that really has none."], "caution": "The crystal's structure or ground state is in some doubt; see the notes after the results.", "structure": {"cell": {"a": 12.358, "b": 4.033, "c": 7.229, "beta": 120.27}, "sites": [["Ba", "4i", 0.19, 0, 0.727], ["Ru", "2a", 0, 0, 0], ["O", "4i", 0.1737, 0, 0.0769], ["Se", "4i", 0.46, 0, 0.7372]], "relaxed_in": "r²SCAN", "starting_structure": "a calculated one from the Alexandria database"}, "values": {"sites": {"Ru": {"isomer_shift_mm_per_s": -0.39, "quadrupole_coupling_mm_per_s": -0.48, "Vzz_1e21_V_per_m2": -6.2, "asymmetry": 0.19, "Vzz_axis": "towards a neighbouring O", "contact_hyperfine_field_T": null}}}, "ground_state": {"method": "r²SCAN", "program": "dft", "energy_above_hull_meV_per_atom": 57, "magnetic_order": "antiferromagnetic"}, "notes_on_the_results": {"notes": ["At Ru the calculation gives a contact hyperfine field of size 31.1 T.", "By Löwdin's projections, Ru's d orbitals hold 6.60 electrons, and dxy + dx²−y² − (dxz + dyz)/2 − dz² is +0.74, with z along the axis of Vzz. These counts move charge from anions to cations, so they compare only between sites with like neighbours, and to about 0.03 electron. A positive imbalance makes Vzz more positive, but uneven p orbitals, which aren't counted, often outweigh it.", "The remaining notes are on the crystal's structure and ground state.", "Without a U, the gap in r²SCAN of a compound with moments on an open d shell can be several times too narrow.", "The ground state leaves out spin–orbit coupling, which is strong on Ru, and can change or remove the moments, and with them the order and any gap."]}, "run_times": {"this_property": ["r²SCAN single point with electric field gradients (14 atoms, 144 k-points, spin-polarised): 23 s on 16 vCPUs (AMD EPYC).", "r²SCAN single point (14 atoms, 144 k-points, spin-polarised): 28 s on 16 vCPUs (AMD EPYC).", "Together these used 14 vCPU-minutes."]}}